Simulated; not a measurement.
{"formula": "Ag3SbS3", "space_group": "P2_1/c", "property": "dielectric response", "method": {"name": "r²SCAN perturbation theory, at 0 K", "program": "dft", "known_error": "In our tests against measurements, in r²SCAN, electronic permittivities over 5, in transition metals' compounds, were typically 16% too high (12 crystals), and static ones under 20 in those compounds were 13% off (10, mostly measured at room temperature)."}, "notes": ["The indices and the reflectance, at normal incidence, hold well below the gap and above the vibrations, and the polarisability is by Clausius and Mossotti's relation. A single permittivity is a mean over directions, and the single index and the reflectance follow from the mean electronic permittivity. The principal indices are listed lowest first, and the birefringence is their spread.", "Tensors have x along a and y in the plane of a and b, and a Born tensor is that of the atom at its site's listed position, with a row for each direction of the field. An element's sites are numbered in the structure's order.", "The listed frequencies are harmonic, at Γ and transverse, with each degenerate set given once. Stability away from Γ wasn't calculated.", "The values leave out spin–orbit coupling.", "The remaining notes are on the crystal's structure and ground state.", "r²SCAN puts Cu's and Ag's filled d levels too high, so such a compound's gap is typically 0.6 to 1.1 eV too narrow, and can close."], "caution": "Some of these results are doubtful; see the notes after them.", "structure": {"cell": {"a": 6.91, "b": 16.024, "c": 6.275, "beta": 116.4}, "sites": [["Ag", "4e", 0.0161, 0.2428, 0.3038], ["Ag", "4e", 0.0959, 0.5999, 0.5344], ["Ag", "4e", 0.424, 0.1888, 0.202], ["Sb", "4e", 0.3018, 0.0527, 0.6727], ["S", "4e", 0.0367, 0.6359, 0.9487], ["S", "4e", 0.2752, 0.0556, 0.2651], ["S", "4e", 0.4517, 0.6689, 0.6355]], "relaxed_in": "r²SCAN", "starting_structure": "a measured one from the Crystallography Open Database"}, "values": {"static_permittivity": 14.6, "electronic_permittivity": 8.27, "ionic_permittivity": 6.29, "refractive_index": 2.88, "principal_refractive_indices": [2.847, 2.868, 2.911], "birefringence": 0.063, "reflectance_below_the_gap": 0.234, "electronic_polarisability_Å3_per_formula_unit": 26.3, "static_permittivity_tensor": [[13.7, 0, -1.3], [0, 15.7, 0], [-1.3, 0, 14.3]], "electronic_permittivity_tensor": [[8.13, 0, -0.05], [0, 8.47, 0], [-0.05, 0, 8.2]], "born_charges_e": [{"site": "Ag1", "mean": 0.92, "tensor": [[0.77, 0.11, -0.01], [0.06, 1.09, -0.15], [0, -0.18, 0.91]]}, {"site": "Ag2", "mean": 1.2, "tensor": [[1.33, -0.03, 0.04], [-0.04, 1.02, -0.06], [0.13, 0, 1.26]]}, {"site": "Ag3", "mean": 0.95, "tensor": [[0.83, 0.07, -0.3], [0.08, 1.03, 0.09], [-0.3, 0.13, 1.0]]}, {"site": "Sb", "mean": 2.89, "tensor": [[3.07, -0.34, 0.37], [-0.96, 2.96, 0.7], [0.15, 0.92, 2.64]]}, {"site": "S1", "mean": -1.98, "tensor": [[-2.34, -0.61, -0.25], [-0.76, -2.15, -0.13], [-0.09, -0.09, -1.45]]}, {"site": "S2", "mean": -2.05, "tensor": [[-1.81, 0.32, 0.39], [0.67, -1.78, -0.27], [0.43, 0.04, -2.58]]}, {"site": "S3", "mean": -1.93, "tensor": [[-1.85, 0.66, -0.25], [0.41, -2.17, 0.65], [-0.31, 0.84, -1.78]]}], "infrared_active_frequencies_cm-1": [19, 26, 34, 38, 40, 43, 50, 51, 57, 58, 62, 65, 74, 78, 82, 87, 96, 100, 107, 117, 130, 173, 180, 195, 203, 215, 229, 233, 233, 238, 263, 273, 274, 290, 290, 304, 306, 321, 343], "permittivity_that_each_adds": [0.6, 0.0, 0.6, 0.32, 0.51, 0.48, 0.0, 0.31, 0.0, 0.15, 0.0, 0.2, 0.02, 0.2, 0.0, 0.04, 0.01, 0.0, 0.11, 0.1, 0.02, 0.42, 0.09, 0.22, 0.24, 0.31, 0.14, 0.01, 0.06, 0.0, 0.21, 0.02, 0.15, 0.13, 0.19, 0.02, 0.18, 0.21, 0.02], "other_optical_frequencies_cm-1": [24, 26, 27, 33, 35, 38, 42, 44, 52, 55, 56, 59, 61, 63, 67, 72, 77, 86, 89, 99, 101, 105, 115, 122, 174, 187, 200, 208, 212, 237, 237, 238, 242, 266, 273, 273, 293, 299, 302, 308, 333, 339], "highest_polar_longitudinal_frequency_cm-1": 346}, "measured": ["Measured on Ag3SbS3 (R3c): highest zone-centre phonon 322 cm⁻¹ (powder, 77 K, infrared absorption).", "Measured on Ag3SbS3 (pyrargyrite, R3c): refractive index 3.1 (at 589 nm).", "Measured on Ag3SbS3 (pyrargyrite, R3c): size of the birefringence 0.2 (single crystal, at 589 nm).", "Measured on Ag3SbS3 (pyrargyrite, R3c): size of the birefringence 0.2 (at 589 nm, uniaxial negative).", "Measured on Ag3SbS3 (pyrargyrite, R3c): static permittivity 27 (300 K)."], "ground_state": {"method": "r²SCAN", "program": "dft", "energy_above_hull_meV_per_atom": 0, "magnetic_order": "none"}, "notes_on_the_results": {"notes": ["Of the 6.29 that the ions add to the mean permittivity, 0.60 comes from the vibration at 34 cm⁻¹ (kinetic energy 92% Ag), 0.60 from that at 19 cm⁻¹ (57% Ag, 26% Sb and 17% S) and 0.51 from that at 40 cm⁻¹ (81% Ag and 12% Sb). The polar vibrations' mean frequency, weighted by what each adds and taken over inverse squares, is 44 cm⁻¹.", "The lowest optical vibration's kinetic energy is 57% Ag, 26% Sb and 17% S, and the highest one's 86% S and 14% Sb.", "The lowest frequency is too near zero to tell whether the crystal would distort, since for such a vibration a real one under 20 cm⁻¹ can't be told from an imaginary one.", "The structure's symmetry forbids piezoelectricity."]}, "run_times": {"this_property": ["r²SCAN DFPT Γ-point phonons, permittivity and Born charges with their ground state (28 atoms, 24 k-points, further k-points of its own for the field's response): 6.4 min on 16 vCPUs (AMD EPYC).", "r²SCAN DFPT Γ-point phonons with their ground state (28 atoms, 96 k-points): 7.9 min on 16 vCPUs (AMD EPYC).", "Together these used 3.8 vCPU-hours."]}}